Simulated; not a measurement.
{"formula": "Pt2Te3Se", "space_group": "C2/m", "property": "Bader charges", "method": {"name": "r²SCAN+rVV10, with Bader's analysis of the density", "program": "our DFT code", "known_error": "In our tests on over 100 crystals, our DFT code's and VASP's mean charges of an element differed by 0.01 e in the median, and by about 0.3 e at most, in perchlorates, where our DFT code's match a calculation with all the electrons."}, "notes": ["Sites are numbered by element in the order of the structure's list, and are given only where an element's atoms differ by 0.05 e or more.", "A Bader charge is not an oxidation state: in a salt it's usually smaller, and in an alloy it also counts how the atoms share the space.", "Our own script averages the atoms' charges, and gives any maximum of the density on a bond between two like atoms of a non-metal or metalloid to those atoms.", "Electrons between the atoms, as in an electride, count as an atom's unless the density has a maximum there.", "The values leave out spin–orbit coupling."], "structure": {"cell": {"a": 12.57, "b": 3.976, "c": 12.531, "beta": 113.6}, "sites": [["Pt", "4i", 0.1214, 0, 0.3727], ["Pt", "4i", 0.3753, 0, 0.1263], ["Te", "4i", 0.1109, 0, 0.7258], ["Te", "4i", 0.1429, 0, 0.0243], ["Te", "4i", 0.3549, 0, 0.4769], ["Se", "4i", 0.4014, 0, 0.7685]], "relaxed_in": "r²SCAN+rVV10", "starting_structure": "a calculated one from the Alexandria database"}, "values": {"mean_charges_e": {"Pt": -0.31, "Te": 0.28, "Se": -0.21}, "charges_of_unlike_sites_e": {"Pt1": -0.27, "Pt2": -0.36}, "mean_basin_volumes_Å3": {"Pt": 20.4, "Te": 26.4, "Se": 23.5}}, "ground_state": {"method": "r²SCAN+rVV10", "program": "our DFT code", "energy_above_hull_meV_per_atom": 16, "magnetic_order": "none"}, "run_times": {"this_property": ["Our DFT code, r²SCAN+rVV10 single point with Bader charges (12 atoms, 320 k-points): 25 s on 16 vCPUs (AMD EPYC)."]}}